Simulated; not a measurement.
{"formula": "YTa2B6", "space_group": "P6/mmm", "property": "optical response and colour of a metal", "method": {"name": "r²SCAN", "program": "dft", "known_error": "In our tests on 21 metals, its reflectance near 633 nm missed the measured one by 4 percentage points in the median, but by 19 to 28 in copper, TiN and AuAl₂, and in an earlier test by 38 in VN."}, "notes": ["The spectrum is that of independent particles, without local fields or spin–orbit coupling. The free electrons' damping isn't calculated, but taken as 0.1 eV. The transitions between bands are smeared by 0.1 eV, and their lifetimes, which would smooth peaks and dips, are left out.", "A reflectance is a flat surface's at normal incidence, and the colour is that of its mirror reflection in daylight. They and ε are means over polarisations. The film is free-standing and has that mean ε, and the sunlight is AM1.5G. The sphere is far smaller than the wavelength, and a value for a range is a mean over photon energy.", "The lowest plasmon is taken as the first energy at which ε₁ rises through zero with an ε₂ under 2, or under 5 if that zero is sharp. The strongest peak of energy loss can lie far higher. Over 8 eV ε₁ often grazes zero, so the plasmon can be many eV wide, and another zero could have counted. Its energy hasn't been tested against measurement."], "values": {"unscreened_plasma_energy_of_free_electrons_eV": 6.3, "least_unscreened_plasma_energy_over_polarisations_eV": 6.12, "polarisation_of_plasmon_and_onset": "none, as they are those of the mean ε", "lowest_plasmon_eV": 21.46, "interband_onset_eV": null, "reflectance_percent": {"450 nm": 46, "550 nm": 47, "633 nm": 50, "650 nm": 51}, "permittivity_at_633_nm": {"ε1": -0.38, "ε2": 15}, "interband_ε2": {"0.5 eV": 55, "0.75 eV": 31, "1 eV": 22, "1.25 eV": 19, "1.5 eV": 15, "2 eV": 15, "3 eV": 13, "5 eV": 7.8}, "plasmonic_quality_−ε1/ε2_at_633_nm": 0.03, "colour_CIELAB": {"L*": 75, "a*": 1, "b*": 1, "C*": 2}, "sunlight_absorbed_by_an_opaque_piece_percent": 40, "daylight_through_a_10_nm_film_percent": 29, "width_of_hyperbolic_range_eV": 0.0, "absorption_of_a_small_sphere_in_water_um2_per_um3": {"400 to 700 nm": 17, "700 to 1350 nm": 6.4}, "mean_interband_ε2_from_800_to_2500_nm": 26}, "structure": {"cell": {"a": 5.441, "c": 3.47}, "sites": [["Y", "1a", 0, 0, 0], ["Ta", "2c", "1/3", "2/3", 0], ["B", "6k", 0.3392, 0, 0.5]], "relaxed_in": "r²SCAN", "starting_structure": "a calculated one from the Alexandria database"}, "ground_state": {"method": "r²SCAN", "program": "dft", "energy_above_hull_meV_per_atom": 73, "magnetic_order": "none"}, "notes_on_the_results": {"notes": ["The free electrons' plasma energy is 6.30 eV (6.4 across c and 6.1 along c). The mean ε₁ first rises through zero at 2.01 eV, but with an ε₂ of 15 that is too damped to count as a plasmon. The lowest zero that is sharp, or has little loss, is the plasmon at 21.46 eV.", "Up to 8 eV, the mean ε₂ of the transitions between bands has a local peak of 61 at 0.4 eV. It is already over 1 at 0.3 eV, the lowest energy that is looked at, so no onset is given. A clear window, in which it stays under 1 just above the plasmon, is looked for only where the plasmon lies under 5 eV.", "At 633 nm, by axis, ε is −1.3 + 13i across c and 1.4 + 20i along c. Depending on the polarisation, it reflects 49% across c and 52% along c, a contrast of 4 points by the unrounded values.", "Between 0.5 and 5 eV, a small sphere of it in water absorbs with its most prominent peak at 4.76 eV, where its cross-section for each volume is 49 μm² per μm³ and ε is 0.74 + 7.8i. The sphere's plasmon needs ε₁ near −3.5 and a small ε₂.", "From 5.86 eV to 6.70 eV, ε₁ is negative for one polarisation and positive for another, and that is the widest of several such stretches. But to count as hyperbolic it has to be larger in size than ε₂ in both, and no such range is 0.05 eV wide. Within that stretch it comes nearest at 6.28 eV, where ε is 1.9 + 8.7i across c and −1.3 + 8.5i along c."]}, "run_times": {"this_property": ["r²SCAN single point with independent-particle optics (9 atoms, 832 k-points, 75 bands, k·p interpolation between the k-points): 48 s on 4 vCPUs (AMD EPYC)."]}}